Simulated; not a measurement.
{"formula": "KAsSe2", "space_group": "Cc", "property": "relaxed structure and ground state", "method": {"name": "RPBE", "program": "dft", "in_general": "The crystal is relaxed with density functional theory in a plane-wave PAW code, using RPBE, a GGA functional, with spin. DFT starts from a learned potential's guess (PET-MAD or PET-OMat) where that lies near the starting structure, and from the starting structure too where the guess goes far. A few collinear magnetic orders are tried wherever a moment survives, and the relaxation keeps the starting symmetry unless such an order lowers it. All this is at 0 K, for perfectly ordered crystals, without zero-point energy, spin–orbit coupling, a Hubbard U or long-range dispersion forces.", "caveats": ["It is sometimes given in P1, a subgroup of this structure's Cc."]}, "values": {"volume_Å3_per_atom": 38.48, "density_g_per_cm3": 2.93, "formation_energy_eV_per_atom": -0.608, "band_gap_eV": 1.69, "least_direct_gap_eV": 1.76, "magnetic_order": "none"}, "structure": {"cell": {"a": 8.162, "b": 11.972, "c": 13.151, "beta": 106.64}, "sites": [["K", "4a", 0, -0.0068, 0], ["K", "4a", 0.0635, 0.2771, 0.7573], ["As", "4a", 0.0059, 0.4186, 0.4482], ["As", "4a", 0.0823, 0.369, 0.1823], ["Se", "4a", 0.3125, 0.4948, 0.2172], ["Se", "4a", 0.3257, 0.2094, -0.0021], ["Se", "4a", 0.3618, 0.043, 0.7566], ["Se", "4a", 0.4118, 0.1048, 0.4936]], "relaxed_in": "RPBE", "starting_structure": "a calculated one from the Materials Project", "before_relaxation": {"space_group": "Cc", "cell": {"a": 7.836, "b": 10.796, "c": 12.763, "beta": 107.81}, "sites": [["K", "4a", 0, 0.014, 0], ["K", "4a", 0.0596, 0.2744, 0.7615], ["As", "4a", 0.0119, 0.4261, 0.4442], ["As", "4a", 0.0746, 0.3511, 0.1783], ["Se", "4a", 0.3071, 0.4932, 0.2112], ["Se", "4a", 0.3431, 0.2189, 0.0012], ["Se", "4a", 0.3488, 0.0459, 0.7471], ["Se", "4a", 0.3921, 0.1241, 0.4842]]}}, "measured": ["Measured at an unlisted temperature: a = 7.750 Å, b = 10.576 Å, c = 12.627 Å and β = 107.87° (Sheldrick and Häusler, Zeitschrift für anorganische und allgemeine Chemie 561, 139, 1988; COD 1540955). The relaxed volume is 25.0% larger. In the measured cell, the relaxed fractional coordinates put the farthest atom 0.30 Å from its measured place. One K atom's nearest neighbours in the measured crystal include Se at 3.31 Å, and in the relaxed one those two lie 3.71 Å apart."], "notes_on_the_results": {"notes": ["Relaxed KAsSe₂: space group Cc, 16 atoms in the primitive cell, 38.48 Å³ per atom, 2.93 g/cm³", "Neighbours: K1 has 6 Se at 3.58 to 3.82 Å and 1 As at 4.03 Å [1 more As at 4.50 Å]. K2 has 7 Se at 3.37 to 3.92 Å. As1 has 3 Se (1 at 2.34, 1 at 2.49 and 1 at 2.50 Å) and 1 K at 4.03 Å. As2 has 3 Se (1 at 2.35, 1 at 2.49 and 1 at 2.51 Å) [AsSe₃ trigonal pyramid]. Se1 and Se2 have 1 As at 2.34 to 2.35 Å and 4 K at 3.37 to 3.80 Å. Se3 has 2 As at 2.50 and 2.51 Å (98° apart) and 3 K (1 at 3.58, 1 at 3.71 and 1 at 3.82 Å). Se4 has 2 As at 2.49 Å (103° apart) and 2 K at 3.58 and 3.92 Å.", "Formation energy: −0.608 eV per atom, from bcc K (space group Im-3m), grey As (space group R-3m) and trigonal Se (space group P3_121).", "Magnetism: no moments survive from a start with parallel spins.", "Band gap (RPBE): 1.69 eV, indirect, from Γ to the zone-boundary point k = (0, 1, 0). The least direct gap is 1.76 eV, at the zone-boundary point k = (0, 1, 0). Here k is in the reciprocal axes of the conventional cell."]}, "run_times": {"this_calculation": ["The learned potential PET-MAD, first guess at the structure, which DFT may not use (16 atoms): 12 s on 4 vCPUs (Intel Xeon).", "RPBE single point (16 atoms, 24 k-points, spin-polarised): 37 s on 4 vCPUs (Intel Xeon).", "RPBE relaxation, 2 runs (16 atoms): 43 s (18 k-points, 5 steps) and 74 s (24 k-points, 11 steps) on 4 vCPUs (Intel Xeon).", "RPBE relaxation (16 atoms, 75 k-points, 2 steps): 14 s on 16 vCPUs (AMD EPYC).", "RPBE single point with band energies (16 atoms, 18 k-points, bands at 53 k-points): 14 s on 16 vCPUs (AMD EPYC).", "RPBE single point with band energies, 2 runs (16 atoms, 18 k-points): 20 s (bands at 15 k-points) and 23 s (bands at 18 k-points) on 4 vCPUs (AMD EPYC).", "Together these used 21 vCPU-minutes."]}}